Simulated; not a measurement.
{"formula": "TlErSnCl6", "space_group": "P312", "property": "band gap", "method": {"name": "HSE06, without phonons or spin–orbit coupling, but for the values that name the coupling", "program": "Our DFT code (and our DFT code for the ground state's spin–orbit coupling)", "known_error": "In our tests on ten halides of Tl or Pb, HSE06 without spin–orbit coupling missed the measured gap by 0.3 eV on average, either way."}, "notes": ["HSE06's band edges were sought on its k-mesh, at points where the ground state's bands lie at or near their edges, and where its own levels pointed to a narrower gap. So a place that symmetry doesn't fix is usually taken from those bands, and is only rough.", "Real 4f levels can lie within the gap, and absorb light below it.", "In our tests on five halides of Tl or Pb, HSE06's gap with the coupling was 0.4 to 1.0 eV narrower than the measured one.", "Coordinates of k are in the reciprocal axes of the conventional cell.", "The remaining notes are on the crystal's structure and ground state.", "Er is calculated as trivalent, with its 4f electrons held in the core, so their moment and levels are left out. Its PAW file is pslibrary's, regenerated with an added f projector that was set by agreement with VASP."], "structure": {"cell": {"a": 7.168, "c": 6.413}, "sites": [["Tl", "1a", 0, 0, 0], ["Er", "1d", "1/3", "2/3", 0.5], ["Sn", "1f", "2/3", "1/3", 0.5], ["Cl", "6l", 0.0229, 0.3825, 0.2657]], "relaxed_in": "r²SCAN+rVV10", "starting_structure": "a calculated one from the Alexandria database"}, "values": {"band_gap_eV": 4.52, "gap_type": "indirect, but nearly direct", "valence_top_at": "Γ", "conduction_bottom_at": "near k = (0.67, −0.33, 0.07)", "least_direct_gap_eV": 4.54, "least_direct_gap_at": "Γ", "band_gap_with_spin_orbit_eV": 4.27, "least_direct_gap_with_spin_orbit_eV": 4.38}, "ground_state": {"method": "r²SCAN+rVV10", "program": "Our DFT code, and our DFT code for spin–orbit coupling", "energy_above_hull_meV_per_atom": 46, "band_gap_eV": 3.98, "band_gap_with_spin_orbit_eV": 3.73, "magnetic_order_without_4f_moments": "none"}, "notes_on_the_results": {"notes": ["The gap with spin–orbit coupling is HSE06's, less the 0.25 eV that the coupling takes from the gap in r²SCAN+rVV10 on this structure. That is only an estimate. The least direct gap with it is estimated in the same way. HSE06 itself wasn't run with the coupling, which the build that ran it can't add with 4f electrons in the core.", "The remaining notes are on the crystal's structure and ground state.", "The earlier builds can't add it with PAW files that hold 4f electrons in the core. The two runs' gaps are 3.73 eV with the coupling and 3.98 eV without it, and the gap that is given adds that change to the ground state's own."]}, "run_times": {"this_property": ["Our DFT code, HSE06 single point with band energies (9 atoms, 3×3×3 k-mesh, bands at 6 k-points): 81 s on 16 vCPUs (Intel Xeon)."]}}